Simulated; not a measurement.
{"formula": "Cu2InAlSe2S2", "space_group": "C2", "property": "elastic stiffness", "method": {"name": "r²SCAN, from the stresses under strains of about 1% with the atoms relaxed, at 0 K", "program": "dft", "known_error": "In our tests of r²SCAN on semiconductors and insulators without moments, the bulk modulus was typically 6% from the measured one (167 crystals), and the shear modulus 4%, mostly too high (57)."}, "notes": ["The constants are the independent ones, in Voigt's notation, with x along a and y in the plane of a and b.", "The first three moduli are a polycrystal's, as Hill's means of Reuss's and Voigt's bounds, and they give the sound speeds and the Debye temperature. The hydrostatic bulk modulus is a single crystal's, in the limit of zero pressure. The minimum conductivity is Cahill's estimate of what vibrations alone would carry in the same solid fully disordered, at high temperature, and isn't the crystal's.", "An elastically stable crystal can still have unstable vibrations.", "The remaining notes are on the crystal's structure and ground state.", "r²SCAN puts Cu's and Ag's filled d levels too high, so such a compound's gap is typically 0.6 to 1.1 eV too narrow, and can close."], "values": {"bulk_modulus_GPa": 72.7, "shear_modulus_GPa": 29.0, "young_modulus_GPa": 76.7, "poisson_ratio": 0.32, "elastically_stable": true, "elastic_constants_GPa": {"C11": 120, "C12": 61.0, "C13": 37.6, "C22": 97.4, "C23": 61.1, "C33": 117, "C44": 39.1, "C55": 17.9, "C66": 40.5, "C15": 1.2, "C25": 0.1, "C35": -0.2, "C46": -0.8}, "density_g_per_cm3": 4.78, "hydrostatic_bulk_modulus_GPa": 72.7, "bulk_modulus_bounds_GPa": [72.7, 72.7], "shear_modulus_bounds_GPa": [26.8, 31.2], "universal_anisotropy_index": 0.82, "bulk_over_shear_modulus": 2.51, "young_moduli_along_x_y_z_GPa": [81.6, 49.7, 79.1], "linear_compressibilities_along_x_y_z_per_TPa": [4.62, 4.4, 4.75], "longitudinal_sound_speed_km_per_s": 4.83, "transverse_sound_speed_km_per_s": 2.46, "mean_sound_speed_km_per_s": 2.76, "debye_temperature_K": 296, "minimum_lattice_thermal_conductivity_W_per_m_K": 0.71}, "structure": {"cell": {"a": 7.822, "b": 11.093, "c": 5.544, "beta": 134.79}, "sites": [["Cu", "2a", 0, 0, 0], ["Cu", "2b", 0, 0.7211, 0.5], ["In", "2a", 0, 0.4867, 0], ["Al", "2b", 0, 0.2293, 0.5], ["Se", "4c", 0.2315, 0.8518, 0.9993], ["S", "4c", 0.2331, 0.1162, 0.478]], "relaxed_in": "r²SCAN", "starting_structure": "a calculated one from the Open Quantum Materials Database"}, "ground_state": {"method": "r²SCAN", "program": "dft", "energy_above_hull_meV_per_atom": 45, "magnetic_order": "none"}, "run_times": {"this_property": ["r²SCAN relaxation in a fixed cell for the elastic constants, 9 runs (8 atoms, 320 k-points): from 16 s (3 steps) to 2.5 min (5 steps) on 16 vCPUs, summing to 8.0 min."]}}